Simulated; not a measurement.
{"formula": "Rb2NaInF6", "space_group": "Fm-3m", "property": "Bader charges", "method": {"name": "r²SCAN, with Bader's analysis of the density", "program": "our DFT code", "known_error": "In our tests on over 100 crystals, our DFT code's and VASP's mean charges of an element differed by 0.01 e in the median, and by about 0.3 e at most, in perchlorates, where our DFT code's match a calculation with all the electrons."}, "notes": ["A Bader charge is not an oxidation state: in a salt it's usually smaller, and in an alloy it also counts how the atoms share the space.", "Our own script averages the atoms' charges, and gives any maximum of the density on a bond between two like atoms of a non-metal or metalloid to those atoms.", "The remaining notes are on the crystal's structure and ground state.", "The gap of a halide in r²SCAN is typically 25 to 35% too narrow, by our tests."], "structure": {"cell": {"a": 8.658}, "sites": [["Rb", "8c", 0.25, 0.25, 0.25], ["Na", "4a", 0, 0, 0], ["In", "4b", 0.5, 0.5, 0.5], ["F", "24e", 0.2602, 0, 0]], "relaxed_in": "r²SCAN", "starting_structure": "a calculated one from the Materials Project"}, "values": {"mean_charges_e": {"Rb": 0.91, "Na": 0.9, "In": 2.16, "F": -0.81}, "mean_basin_volumes_Å3": {"Rb": 24.7, "Na": 7.7, "In": 10.8, "F": 15.7}}, "ground_state": {"method": "r²SCAN", "program": "our DFT code", "energy_above_hull_meV_per_atom": 0, "magnetic_order": "none"}, "run_times": {"this_property": ["Our DFT code, r²SCAN single point with Bader charges (10 atoms, 6×6×6 k-mesh): 8 s on 4 vCPUs (Intel Xeon)."]}}